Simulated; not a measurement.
{"formula": "Ni5RuPt6", "space_group": "Immm", "property": "orbital make-up of the electronic states", "method": {"name": "r²SCAN, with Löwdin's projections of the states", "program": "our DFT code", "known_error": "In our tests on 61 crystals, our DFT code and VASP agreed within 0.05 eV on a centre and 1 point on a share nine times in ten, but another choice of orbitals often changes a share by 10 to 60% of itself, and typically moves a centre by 0.1 eV, or by 0.3 for an early metal's d and 0.7 for a metal's p."}, "notes": ["Our DFT code projects the states on free atoms' orbitals, made orthogonal by Löwdin's method, and our own script averages over energy, so counts and shares are approximate.", "A shell's centre is the mean energy of the middle 80% of its filled states, over all its element's atoms, and its marks are the means around their 10% and 90% points. Its count includes its share of the bonds, so a formally empty shell has one too.", "Energies are from the Fermi level, and states are counted down to −12 eV. A shell may have gaps between its marks, so its centre is a mean and needn't be a level. Weight in a distant band can pull a mark far out, and the centre too.", "Densities of states are of both spins, and are converged to about 5%, except beside narrow peaks and in dips. Those at the Fermi level are averaged over about 0.1 eV, so beside a steep edge they take in its tail.", "The rest of the states lies in shells that aren't named, such as most elements' outer s, or in no orbital, as between the atoms. Most metals' empty p shells aren't projected on, so their neighbours' counts and shares take in part of that weight.", "These states are calculated without spin–orbit coupling, which would split Pt 5d.", "The remaining notes are on the crystal's structure and ground state.", "The magnetic orders were compared without spin–orbit coupling, which is strong on Ru, and can change which is lowest.", "r²SCAN can give a metal moments that are too large, or that the real one lacks, and can choose the wrong order."], "values": {"filled_shells": {"Ni 3d": {"electrons_per_atom": 8.7, "centre_eV": -2.01, "lower_mark_eV": -4.3, "upper_mark_eV": -0.5}, "Ru 4d": {"electrons_per_atom": 7.2, "centre_eV": -3.03, "lower_mark_eV": -6.0, "upper_mark_eV": -0.5}, "Pt 5d": {"electrons_per_atom": 9.0, "centre_eV": -3.78, "lower_mark_eV": -6.1, "upper_mark_eV": -1.0}}, "states_at_the_fermi_level_per_eV_per_atom": 0.94, "mean_states_per_eV_per_atom_in_ranges_from_the_fermi_level": {"−1.5 to 0 eV": 1.57, "−0.3 to 0 eV": 1.28, "0 to 0.3 eV": 0.79, "0 to 1.5 eV": 0.69}, "shares_at_the_fermi_level_percent": {"Ni 3d": 50, "Pt 5d": 31, "Ru 4d": 10, "the rest": 9}, "states_at_the_fermi_level_per_eV_per_atom_of_its_element": {"Ni 3d": 1.14, "Ru 4d": 1.1, "Pt 5d": 0.59}}, "structure": {"cell": {"a": 3.825, "b": 7.307, "c": 11.513}, "sites": [["Ni", "2a", 0, 0, 0], ["Ni", "4i", 0, 0, 0.3383], ["Ni", "4j", 0.5, 0, 0.1682], ["Ru", "2d", 0.5, 0, 0.5], ["Pt", "4h", 0, 0.2578, 0.5], ["Pt", "8l", 0, 0.2448, 0.1681]], "relaxed_in": "r²SCAN", "starting_structure": "a calculated one from the Alexandria database"}, "ground_state": {"method": "r²SCAN", "program": "our DFT code", "energy_above_hull_meV_per_atom": 31, "magnetic_order": "ferromagnetic"}, "notes_on_the_results": {"notes": ["Within 1.5 eV of the Fermi level the density of states, per eV and atom and averaged over about 0.1 eV, is highest (1.99) at −1.05 eV. Within 1.5 eV of the Fermi level it is lowest (0.30) at the upper end of that range."]}, "run_times": {"this_property": ["Our DFT code, r²SCAN single point with density of states (12 atoms, 11×11×11 k-mesh, 19×19×19 k-mesh for the density of states, spin-polarised): 7.4 min on 16 vCPUs (Intel Xeon)."]}}